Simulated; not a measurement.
{"formula": "Co2PdSe6", "space_group": "C2/m", "property": "band gap", "method": {"name": "HSE06, without phonons or spin–orbit coupling", "program": "dft", "known_error": "In our tests HSE06 closed several narrow gaps, of up to 0.3 eV, and an optical one of 0.75 eV. A zero can also be false where the real crystal has a lower symmetry."}, "notes": ["The calculation keeps the crystal's symmetry, so it could miss a gap that needs orbitals or charges to order, or atoms to pair."], "structure": {"cell": {"a": 10.46, "b": 3.661, "c": 10.525, "beta": 118.37}, "sites": [["Co", "4i", 0.3328, 0, 0.6611], ["Pd", "2a", 0, 0, 0], ["Se", "4i", 0.11, 0, 0.4476], ["Se", "4i", 0.228, 0, 0.2347], ["Se", "4i", 0.4397, 0, 0.1252]], "relaxed_in": "r²SCAN+rVV10", "starting_structure": "a calculated one from the Alexandria database"}, "values": {"band_gap_eV": 0.0}, "ground_state": {"method": "r²SCAN+rVV10", "program": "dft", "energy_above_hull_meV_per_atom": 72, "band_gap_eV": 0.0, "magnetic_order": "none"}, "run_times": {"this_property": ["HSE06 single point with band energies (9 atoms, 120 k-points, bands at 6 k-points): 45 s on 16 vCPUs (AMD EPYC).", "HSE06 single point (9 atoms, 120 k-points): 23 s on 16 vCPUs (AMD EPYC).", "Together these used 18 vCPU-minutes."]}}